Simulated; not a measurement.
{"formula": "PdGeS3", "space_group": "C2/m", "property": "refractive index and optical absorption", "method": {"name": "r²SCAN+rVV10 by independent particles, moved to HSE06's gap, without excitons, local fields, phonons or spin–orbit coupling", "program": "dft", "known_error": "In our tests on 54 crystals with direct gaps over 1.2 eV, it missed the refractive index measured below the gap by 3% on average, while Abbe numbers were about a quarter too high, and absorption near the edge was often only half the measured."}, "notes": ["Local fields would lower the index and the absorption most for light polarised perpendicular to its chains.", "The onsets share the error of HSE06's gap. In our tests on nine compounds of Pd, Pt or Ir without moments, none an oxide, fluoride or chloride, HSE06 missed the measured gap by 0.3 eV on average, either way.", "Coordinates of k are in the reciprocal axes of the conventional cell.", "The remaining notes are on the crystal's structure and ground state.", "The gap in r²SCAN+rVV10 is typically 20 to 30% too narrow, by our tests."], "caution": "Some of these results are doubtful; see the notes after them.", "values": {"refractive_index_at_long_wavelengths": 2.7, "electronic_permittivity": 7.3, "refractive_index_at_589_nm": 2.97, "refractive_index_at_589_nm_by_polarisation": {"at 5° from a": 2.62, "nearly perpendicular to the ab plane": 3.1, "along b": 3.17}, "birefringence_at_long_wavelengths": 0.447, "birefringence_at_589_nm": 0.545, "abbe_number": null, "onset_of_direct_absorption_at_1_per_μm_eV": 2.6, "onset_above_band_gap_eV": 0.37, "onset_of_direct_absorption_at_10_per_μm_eV": 2.91, "direct_absorption_at_589_nm_per_μm": 0, "efficiency_of_an_ideal_solar_cell_0.5_μm_thick_by_direct_absorption_percent": 9.1}, "structure": {"cell": {"a": 14.185, "b": 3.462, "c": 9.102, "beta": 106.76}, "sites": [["Pd", "4i", 0.1137, 0, 0.4724], ["Ge", "4i", 0.4145, 0, 0.1917], ["S", "4i", 0.1289, 0, 0.9679], ["S", "4i", 0.3227, 0, 0.3543], ["S", "4i", 0.4221, 0, 0.7073]], "relaxed_in": "r²SCAN+rVV10", "starting_structure": "a calculated one from the Materials Project"}, "ground_state": {"method": "r²SCAN+rVV10", "program": "dft", "energy_above_hull_meV_per_atom": 0, "magnetic_order": "none"}, "notes_on_the_results": {"notes": ["Every transition is moved up by 0.86 eV, which makes the least direct gap 2.53 eV, as in HSE06. The band gap in HSE06 is 2.22 eV, and without phonons nothing is absorbed between the two.", "The transition across r²SCAN+rVV10's least direct gap, at a point near k = (0.08, 0.2, −0.51), is weak: its Kane energy 2|p|²/m is 0.24 eV, as a mean over polarisations. The first transition at that point whose mean Kane energy is 1 eV or more lies 0.31 eV higher.", "Some polarisation reaches 1 per μm at 2.53 eV, and at 2.76 eV all of them do, a spread of 0.22 eV.", "Up to 10 eV, the mean ε₂, smoothed, has peaks of 12 at 3.9 eV, 7.3 at 6.4 eV and 7.4 at 7.6 eV.", "The mean index rises by 0.3462 from 656 to 486 nm, for an Abbe number of 5.7, which doesn't count, since the crystal absorbs at or near those wavelengths.", "Sunlight (AM1.5G) offers 10.2 mA/cm² above the band gap of 2.22 eV, of which a film 500 nm thick on a mirror, with no reflection at its front, absorbs 5.2. With only the radiative loss of a perfect absorber with that gap, a film's efficiency would be 9.1%. That counts only direct absorption. With so indirect a gap a real film also absorbs with a phonon's help, as silicon does, and could be far more efficient."]}, "run_times": {"this_property": ["HSE06 single point with band energies (10 atoms, 81 k-points, bands at 5 k-points): 2.6 min on 16 vCPUs (Intel Xeon).", "r²SCAN+rVV10 single point with independent-particle optics, 2 runs (10 atoms, 96 k-points): 20 s (1 k-point for the optics, 27 empty bands) and 4.5 min (51 empty bands) on 4 vCPUs (AMD EPYC).", "Together these used 61 vCPU-minutes."]}}